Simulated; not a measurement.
{"fragment": "CH3CHOH", "formula": "C2H5O", "covered_by": "dmpd*, 2 in the cell, or 1.3 a nm²", "abbreviations": {"dmpd": "2,4-dimethylpentadienyl, C7H11"}, "face": "Ru(0001)", "about": "Part of a network of reactions for the thermal atomic layer deposition of Ru on itself. The slab was cut from the crystal at rev-vdW-DF2's lattice (a = 2.711, c = 4.276 Å), and is 6.4 Å thick, with its lowest 50% of atoms held. In rev-vdW-DF2's tests of this slab with Cl, CO and an adatom, a finer k-mesh than the energies' moved an energy of adsorption by up to 0.01 eV (0.5%), a wider cell (where the site was the same) by 0.01 eV (0.6%), and more held layers by 0.07 eV (3.3%), where the percentages are of those energies' mean size.", "method": "Plane-wave PAW DFT in our DFT code. rev-vdW-DF2 made the structures and vibrations, from starts that learned potentials proposed, and r²SCAN+rVV10, optB88-vdW and RPBE are single points on those structures. optB88-vdW is close kin to rev-vdW-DF2, so their agreement shows little. RPBE has no dispersion, so it binds large fragments too weakly, to the slab and to each other. A star marks what is adsorbed. Energies are electronic, with no zero-point energy unless they say so. PET-MAD ran with D3 dispersion. The slab is Ru100, with its lowest 50 atoms held, in a cell of 1.59 nm² by 25 Å, with a dipole correction. Its k-mesh is 2×2 shifted for structures and 3×3 shifted for energies, which are extrapolated from a Gaussian smearing of 0.2 eV. Each energy had a search for lower electronic states. rev-vdW-DF2's also tested for a magnet, and the other methods have spin only where it found one. In a bond or a structure the slab's atoms are marked (s) and the layer's (l), and z is from the slab's highest atom under the layer alone. Atoms count as bonded within 1.22 times the sum of their covalent radii plus 0.1 Å, and hollows of different stacking aren't told apart. Wavenumbers are with the slab held still, so by the reduced mass the stretch of a bond to one of its atoms is too low, by up to about half where that atom is much the lighter. The layer is held still too, so the stretch of a heavy atom's bond to one of its light atoms can be several times too low. The layer's copies are spectators, and whatever the equation names is added to them. Every structure has that same count, which stay whole on the slab but are arranged anew, and its energy is taken against the layer alone, as its own search arranged it, which needn't be the lowest way. What is added can squeeze the spectators into the rest of a small cell, which can cost more than on a wide face at this coverage. Only a metal atom that is added, bare or in a complex, may bond to spectators, and not if one of its ligands is their like. Any other bond to one counts as another species, and so as another step. Whether such a layer would form, or last at a process's temperature, isn't tested here.", "the_layer_alone_in_rev-vdW-DF2": {"copies_by_their_bonds": {"C to 1 Ru (×3); C to 3 Ru (×2); H to 1 Ru": 2}}, "known_errors": ["Against 9 binding energies of H, O and small molecules on Ru, Rh and Ir, derived from measurements, the mean absolute error was 0.33 eV (29% of the mean size) in rev-vdW-DF2, 0.49 (43%) in r²SCAN+rVV10, 0.33 (29%) in optB88-vdW and 0.29 (25%) in RPBE. In rev-vdW-DF2, all of them were too strong. RPBE's error is mostly that of NH₃ and two alkanes, which it binds too weakly or not at all. In rev-vdW-DF2, 7 differences between them of over 0.2 eV (0.61 on average) were 25% off, and 100% had the right sign. So rev-vdW-DF2 missed our pass mark (0.2 eV and 25%, with differences under 50% off and 85% right in sign). Trends between faces are barely tested. No measured case had a halogen, a precursor or a large ligand, or was on Mo or a compound.", "That check is of clean faces. Among spectators only two values were checked, water's binding among O on Ru and CO's barrier to burning among O on Rh (with 0.44 of a layer, against the measured 0.5), and the mean absolute error was 0.18 eV (20% of the mean size) in rev-vdW-DF2, 0.33 (37%) in r²SCAN+rVV10, 0.18 (21%) in optB88-vdW and 0.27 (30%) in RPBE. These are too few for a pass.", "A lower arrangement may exist. A fragment that is no step's reactant has seldom had such a start.", "Of 161 random states and tops on covered faces, a search twice as long from another seed found one lower by over 0.1 eV for 29 (18%), by 1.12 eV at most, and only a higher one for 25. It found one for 1 of the 2 that had none.", "In 14 random cases with no spin in the narrower cells, VASP's r²SCAN+rVV10 gave the saddles' heights over their two ends within 0.008 eV of this program's on average (1.0% of their mean size), and 0.04 eV at worst."], "search": "The learned potential PET-MAD relaxed 73 starts, and then 32 changes to the lowest. Some were set aside, as a spectator broke up (5 starts); it broke up (1 start). Another learned potential relaxed the lowest again. DFT relaxed 4 of the proposed structures.", "reaction": "2 CH4(g) + H2O(g) → CH3CHOH* + 2.5 H2(g)", "its_energy_eV": {"covered": {"rev-vdW-DF2": 1.36, "r²SCAN+rVV10": 1.37, "optB88-vdW": 1.38, "RPBE": 2.65, "range": "1.29 eV, 76% of their mean size (0.02 eV without RPBE)", "signs": "agree"}, "clean": {"rev-vdW-DF2": 1.23, "r²SCAN+rVV10": 1.24, "optB88-vdW": 1.26, "RPBE": 2.47}}, "rise_from_the_clean_face_eV": {"rev-vdW-DF2": 0.13, "r²SCAN+rVV10": 0.13, "optB88-vdW": 0.13, "RPBE": 0.19, "range": "0.06 eV, 41% of their mean size (0.00 eV without RPBE)", "signs": "agree"}, "in_rev-vdW-DF2": {"bonded": "C to 2 Ru; H to 1 Ru; O to 1 Ru", "bonded_on_the_clean_face": "C to 2 Ru; H to 1 Ru; O to 1 Ru", "bonds_to_the_slab_Å": {"C5–Ru(s)": [2.14, 2.45], "H6–Ru(s)": [1.94], "O7–Ru(s)": [2.26]}, "own_bonds_Å": {"C1–H2": 1.1, "C1–H3": 1.1, "C1–H4": 1.1, "C1–C5": 1.52, "C5–H6": 1.16, "C5–O7": 1.49, "O7–H8": 0.99}, "bader_charge_e": -0.3, "bader_charges_e": {"C1": 0.03, "H2": -0.0, "H3": 0.01, "H4": 0.02, "C5": 0.15, "H6": -0.03, "O7": -1.01, "H8": 0.54}, "work_function_eV": {"the_layer_alone": 3.85, "with_it": 3.66}, "wavenumbers_cm-1": "78 133 157 212 244 285 390 463 584 728 951 983 1020 1085 1208 1334 1386 1417 1425 2270 2898 2980 3007 3430", "to_the_nearest_spectators_Å": ["H3–H(l) 2.65", "O7–H(l) 3.70"], "structure_Å": "C1 0.00 0.00 2.96; H2 -0.54 0.31 3.88; H3 1.07 0.19 3.10; H4 -0.13 -1.08 2.82; C5 -0.53 0.75 1.75; H6 -1.66 0.51 1.77; O7 -0.56 2.21 2.03; H8 0.38 2.48 2.15; Ru(s) 0.59 0.44 -0.06; Ru(s) -2.09 0.45 -0.12; Ru(s) -0.75 2.78 -0.15; H(l) 3.60 -0.58 2.82; H(l) -4.13 3.16 2.09"}, "notes": ["Some of the clean face's values are from a cell of another width."], "run_times": ["a search for a fragment's layers with the learned potential PET-MAD (244 atoms): 5,777 s on 16 vCPUs (AMD EPYC).", "anneals by molecular dynamics, and relaxations with a learned potential, and not DFT (136 atoms): 109 s on one shared H100.", "relaxations with a learned potential, and not DFT, 2 runs (136 to 144 atoms): 1 to 2 s each on one shared H100.", "rev-vdW-DF2 relaxation of a slab in our DFT code, 8 runs (136 to 144 atoms): 272 to 1,260 s each on 16 vCPUs (AMD EPYC, Intel Xeon).", "rev-vdW-DF2 single point on a slab in our DFT code, with a search for lower electronic states, 4 runs (136 to 144 atoms): 92 to 1,435 s each on 16 vCPUs (AMD EPYC).", "a search for a fragment's poses with the learned potential PET-MAD (108 atoms): 551 s on 16 vCPUs (AMD EPYC).", "a search for a fragment's poses among spectators with the learned potential PET-MAD (144 atoms): 661 s on 16 vCPUs (AMD EPYC).", "r²SCAN+rVV10 single point on a slab in our DFT code, with a search for lower electronic states, 2 runs (136 to 144 atoms): 489 to 1,547 s each on 16 vCPUs (AMD EPYC, Intel Xeon).", "optB88-vdW single point on a slab in our DFT code, with a search for lower electronic states, 2 runs (136 to 144 atoms): 142 to 145 s each on 16 vCPUs (AMD EPYC).", "RPBE single point on a slab in our DFT code, with a search for lower electronic states, 2 runs (136 to 144 atoms): 115 to 117 s each on 16 vCPUs (AMD EPYC).", "rev-vdW-DF2 force constants of an adsorbate by finite differences in our DFT code, 2 runs (144 atoms): 774 to 3,200 s each on 16 vCPUs (AMD EPYC, Intel Xeon)."]}